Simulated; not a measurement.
{"formula": "MgNiO3", "space_group": "R-3", "property": "quasiparticle band gap", "method": {"name": "G₀W₀ from r²SCAN, without phonons or spin–orbit coupling", "program": "dft", "known_error": "In our tests on nine compounds of Fe, Co, Ni, Ru or Pt without moments, whose gaps are under 3 eV, G₀W₀ from r²SCAN missed the measured gap by 0.25 eV on average, and was usually too wide."}, "notes": ["If the gap lies between d levels of Ni, it is among the least sure in GW, and can change by over 0.5 eV with the functional that GW starts from.", "The DFT code gives the quasiparticle levels, and our own scripts extrapolate them in plane waves and k-points and interpolate them onto a denser mesh of k-points.", "Coordinates of k are in the reciprocal axes of the conventional cell."], "values": {"band_gap_eV": 2.53, "gap_type": "indirect", "valence_top_at": "zone-boundary point k = (0.5, 0, 0.5)", "conduction_bottom_at": "near k = (0.6, −0.33, 1.05)", "least_direct_gap_eV": 2.63, "least_direct_gap_at": "near k = (0.07, 0.53, 0.33)", "numerical_error_eV": 0.06, "quasiparticle_weight_at_valence_top": 0.67, "quasiparticle_weight_at_conduction_bottom": 0.67, "gap_between_the_same_states_in_r²SCAN_eV": 1.63, "gap_between_the_same_states_with_bare_exchange_eV": 13.1}, "structure": {"cell": {"a": 4.879, "c": 13.52}, "sites": [["Mg", "6c", 0, 0, 0.1393], ["Ni", "6c", 0, 0, 0.3396], ["O", "18f", 0.0182, 0.3778, 0.923]], "relaxed_in": "r²SCAN+U (U = 2.4 eV on Ni)", "starting_structure": "a guess, made by putting other elements into another crystal's structure, and relaxing or resizing it with learned potentials"}, "ground_state": {"method": "r²SCAN+U", "program": "dft", "energy_above_hull_meV_per_atom": 78, "band_gap_eV": 1.9, "magnetic_order": "none"}, "notes_on_the_results": {"notes": ["G₀W₀ starts from r²SCAN without the U, whose gap on this structure is 1.63 eV.", "On 64 k-points, with the screening and the empty bands cut off at 100 eV, G₀W₀'s gap is an unconverged 2.68 eV. Extrapolating the mesh, from 27 and 64 points, changes that by −0.01 eV. Extrapolating the basis, by runs with harder PAW files and cutoffs of up to 260 eV on a coarser mesh, and by a remainder that is fitted to higher cutoffs in small cells, changes it by −0.15 eV. An edge lies between the mesh's points, where the correction is interpolated. The numerical error is about ±0.06 eV, mostly from the basis.", " That shortfall comes from our incomplete basis and not from GW, since with the DFT code's basis correction, which these runs lack, it gives 1.0 eV. From HSE06 it gives 1.4 eV without that correction and 1.9 with it."]}, "run_times": {"this_property": ["G₀W₀@r²SCAN quasiparticle energies with their ground state, 6 runs (10 atoms): from 7 s (2×2×2 k-mesh, 257 bands, 100 eV screening cutoff) to 24 s (2×2×2 k-mesh, 930 bands, 260 eV screening cutoff) on 4 vCPUs (AMD EPYC), summing to 85 s.", "r²SCAN+U single point with band energies (10 atoms, 432 k-points, bands at 15 k-points): 10 s on 4 vCPUs (AMD EPYC).", "Together these used 6.3 vCPU-minutes."]}}